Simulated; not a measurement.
{"material": "amorphous SiO₂/largely crystalline HfO₂ with an oxide layer of Y, at 10.9×10¹⁴ cations/cm²", "family": "thinner and thicker dipole layers between amorphous silica and largely crystalline hafnia", "design": {"dopant": "Y", "codopant": null, "share": 50, "cations": 12}, "added_cations_1e14_per_cm2": {"Y": 10.88}, "method": "Learned potentials made this structure. NEP89 quenched the two films, and PET-MAD relaxed them, and then, with every mass set to 25 u, melted the middle of the stack at 5000 K, held it at 3200 K for 4.5 ps, cooled it to 1400 K in 9 ps and then to 100 K, and relaxed it. r²SCAN at 500 eV (PAW, Γ point, dipole correction) then relaxed it for up to 12 steps, towards 0.12 eV/Å. Atoms tagged 0 stayed where the potentials put them, and those tagged 2 moved as one body. The undoped stacks' and crystalline oxides' values were calculated beforehand in the DFT code, with the same PAW files. A threshold shift is the vacuum step of a blank, which is the same stack with a layer of HfO₂, less this stack's. The blank's layer has as many cations as this one. What HSE06 adds to the blank is taken from a blank with eight. No cell was tested for whether bonds still join the silica to the hafnia.", "check_against_measurements": "At this dose the method failed its check. With La, Al and Y, mean shifts from the blank were 0.37 V off, where predicting no shift gives 0.29, though the three came out in the measured order. From the stack with no layer, which wasn't the check's zero, they were 0.20 V off. The measured values were interpolated or scaled from other doses, and the other elements and quantities are unchecked at this one. Measured with Y alone, in other stacks: −0.14 V for 0.1 nm of its oxide, and −0.22 V for 0.7 nm (Zheng et al., IEEE Transactions on Electron Devices, 2022).", "limits": "There is no silicon channel, gate metal or fixed charge, and the layer was put at the interface by hand. The potentials have no explicit long-range electrostatics. PET-MAD's energies favour large dipoles more than r²SCAN's do, so it probably exaggerates differences between layers. The slab's free faces can set its gap. The melt's height is fixed by an assumed volume for each oxide, which the added thickness mostly repeats.", "note": "This is one small glass. Its step scatters from glass to glass by 0.6 to 1.2 V, depending on the layer, so only the mean of many is a prediction. A state's shares are as the DFT code divides it among the atoms, and another division would give other shares.", "zero_of_the_shifts": "The blank only adds HfO₂ to HfO₂, which should shift nothing, yet its vacuum step lies 0.41 ± 0.05 V from that of the stack with no layer, for an unknown cause. So the zero of these shifts is unsure by about that much, and those from the blank were mostly more negative than the measured ones.", "threshold_shift_of_all_cells_V": {"mean": -0.667, "standard_error": 0.079, "cells": 128, "mean_from_the_stack_with_no_layer": -0.257}, "r2SCAN": {"vacuum_step_hafnia_less_silica_eV": -0.865, "slab_gap_eV": 4.441, "highest_filled_state_shares": {"O": 0.95, "Si": 0.0, "Hf": 0.05, "Y": 0.0}, "lowest_empty_state_shares": {"O": 0.63, "Si": 0.1, "Hf": 0.08, "Y": 0.18}, "threshold_shift_V": -0.927, "largest_force_left_eV_per_angstrom": 0.669, "dopants": {"Y": {"effective_coordination_number": 5.45, "oxygen_bond_angstrom": 2.259, "share_of_its_oxygens_on_Si": 0.29, "share_of_its_oxygens_on_Hf": 0.69}}, "Si_O_Si_bridges": 41, "oxygens_on_one_Si": 14, "O_O_bonds": 0}, "structure_from_the_learned_potentials": {"cell_angstrom": [10.5, 10.5, 31.0], "elements": "O O O O O O Si Si Si O O O Si O Si Si Si Si O O O O O Si O O O Si O O Si O O O Si O O O Si O O Si O O O O O Si Si O Si O O O O O Si O O Si O Si O Si Si Si O O Si O O O O Hf Hf O Hf Hf O O Hf O O O Hf O O O O O O O Hf O Hf O O O O O Hf Hf O O O Hf Hf Hf O Hf O Hf O O O Hf O Hf O O O O O Hf O O O O O Hf O O Hf O Hf O O O Hf O O Hf Hf O O Y O O Y Y O Y O O Y O Y O Y O O O O Y Y O O O Y O Y O Y O", "tags": "110011000000110100011000011101011011011011000001000010111000010101010111122221121222212121222121212221222112111121121212212111122212111111112212111111111111111111111111111111", "positions_angstrom": [[0.494, 5.663, 12.565], [4.881, 7.288, 19.304], [2.245, 6.961, 6.208], [9.739, 0.756, 5.422], [1.708, 1.792, 11.383], [6.635, 9.827, 10.64], [4.377, 3.445, 6.99], [8.325, 4.834, 6.77], [2.793, 5.748, 7.137], [3.972, 4.904, 6.358], [1.731, 2.239, 9.06], [9.006, 8.667, 5.75], [3.959, 0.354, 12.077], [5.128, 9.94, 12.794], [6.05, 4.673, 8.998], [8.966, 0.83, 12.72], [5.438, 9.182, 6.826], [8.047, 7.608, 6.547], [8.058, 1.578, 7.193], [2.729, 8.193, 17.279], [3.18, 6.944, 11.025], [2.16, 9.079, 7.959], [0.265, 2.458, 6.998], [9.608, 6.411, 8.781], [4.755, 3.789, 8.55], [6.977, 3.845, 10.162], [4.185, 8.664, 15.187], [1.2, 0.195, 11.32], [3.973, 8.956, 6.151], [8.713, 4.442, 12.154], [6.451, 1.424, 7.07], [8.408, 1.933, 11.64], [1.854, 7.231, 14.992], [10.213, 9.863, 7.629], [10.041, 5.049, 11.452], [0.314, 3.876, 10.625], [1.187, 9.284, 5.552], [5.301, 5.801, 9.888], [2.605, 8.482, 15.682], [9.506, 5.06, 7.883], [9.494, 6.123, 10.349], [6.111, 5.39, 16.903], [5.422, 9.258, 8.469], [1.712, 4.614, 7.609], [3.032, 2.526, 6.876], [6.487, 8.022, 6.42], [5.645, 2.652, 6.358], [3.644, 5.88, 9.951], [9.346, 2.083, 6.332], [3.34, 6.514, 8.449], [2.411, 8.58, 6.423], [6.914, 4.845, 7.617], [6.623, 7.878, 12.735], [8.411, 7.38, 8.156], [0.808, 9.772, 10.018], [10.359, 0.14, 12.226], [1.736, 3.135, 10.42], [0.404, 7.352, 8.552], [8.251, 6.157, 5.833], [1.647, 2.975, 7.631], [6.047, 0.08, 6.267], [6.599, 9.387, 12.223], [5.942, 1.275, 8.603], [7.584, 3.374, 11.628], [10.173, 9.781, 6.008], [5.595, 10.47, 9.548], [8.738, 3.546, 5.849], [4.366, 0.513, 10.501], [0.667, 8.96, 8.573], [2.875, 4.366, 10.432], [2.513, 10.031, 12.081], [3.952, 1.598, 13.129], [1.882, 4.859, 17.982], [2.03, 4.419, 24.046], [9.027, 4.412, 24.052], [0.278, 0.277, 23.754], [0.283, 7.002, 25.147], [7.14, 8.122, 21.443], [7.611, 8.692, 19.525], [7.281, 5.528, 23.767], [5.224, 0.435, 19.831], [7.281, 0.278, 23.761], [5.532, 5.858, 25.578], [0.262, 2.999, 23.563], [3.779, 1.749, 25.147], [5.468, 1.722, 21.339], [2.028, 0.609, 25.564], [3.623, 4.336, 19.96], [5.527, 3.047, 25.531], [0.078, 1.402, 19.436], [2.038, 8.302, 25.51], [3.797, 8.251, 23.559], [0.274, 1.75, 25.146], [9.766, 6.457, 18.495], [3.788, 7.004, 25.146], [7.478, 3.887, 19.795], [9.034, 8.299, 25.524], [7.637, 6.367, 20.78], [2.034, 5.862, 25.57], [2.022, 3.049, 25.513], [5.534, 9.664, 24.042], [9.024, 5.246, 20.024], [9.03, 0.604, 25.572], [3.783, 0.278, 23.752], [5.538, 8.3, 25.522], [7.27, 2.83, 21.489], [3.929, 8.158, 21.248], [5.533, 4.413, 24.055], [2.35, 7.044, 20.677], [3.7, 2.882, 21.416], [8.681, 1.446, 21.463], [1.757, 5.243, 20.076], [5.525, 0.604, 25.57], [5.01, 10.461, 17.524], [1.974, 4.199, 21.851], [7.277, 1.75, 25.154], [5.598, 9.573, 21.57], [9.029, 9.663, 24.045], [2.149, 1.59, 21.47], [9.036, 5.857, 25.576], [3.787, 3.0, 23.566], [0.318, 9.171, 19.807], [3.785, 5.526, 23.762], [7.079, 0.329, 17.12], [9.865, 7.996, 16.27], [0.098, 3.935, 19.601], [5.532, 4.138, 21.929], [9.021, 3.047, 25.53], [7.275, 2.997, 23.569], [2.031, 9.668, 24.039], [6.989, 0.917, 19.056], [0.28, 5.525, 23.761], [0.475, 8.092, 21.432], [1.086, 1.619, 16.949], [10.312, 2.783, 17.789], [3.726, 1.744, 19.384], [6.735, 8.746, 16.781], [3.794, 9.495, 19.641], [8.451, 7.898, 17.706], [9.046, 9.042, 21.851], [0.277, 8.25, 23.561], [7.286, 7.004, 25.153], [4.727, 8.329, 17.668], [7.287, 8.248, 23.564], [8.674, 1.917, 16.987], [5.694, 5.393, 20.085], [7.351, 6.093, 17.652], [8.933, 9.983, 17.57], [8.147, 3.056, 15.201], [1.924, 0.185, 19.841], [1.986, 9.95, 15.384], [0.5, 6.124, 16.669], [3.885, 2.645, 15.768], [0.047, 6.187, 21.031], [0.136, 2.569, 21.434], [6.588, 3.297, 12.899], [10.411, 10.499, 15.947], [7.841, 10.18, 12.913], [2.304, 6.63, 12.89], [5.413, 6.979, 21.78], [2.105, 9.316, 21.887], [9.303, 1.374, 14.235], [8.963, 4.12, 21.915], [4.756, 3.569, 13.988], [5.557, 7.016, 14.378], [4.094, 5.609, 13.645], [9.887, 4.202, 16.328], [5.402, 4.349, 17.897], [4.294, 0.582, 15.251], [5.054, 6.585, 16.53], [3.499, 3.33, 17.793], [6.462, 4.756, 15.406], [8.968, 10.439, 19.895], [6.453, 1.35, 15.502]]}, "structure_after_r2SCAN": {"cell_angstrom": [10.5, 10.5, 31.0], "elements": "O O O O O O Si Si Si O O O Si O Si Si Si Si O O O O O Si O O O Si O O Si O O O Si O O O Si O O Si O O O O O Si Si O Si O O O O O Si O O Si O Si O Si Si Si O O Si O O O O Hf Hf O Hf Hf O O Hf O O O Hf O O O O O O O Hf O Hf O O O O O Hf Hf O O O Hf Hf Hf O Hf O Hf O O O Hf O Hf O O O O O Hf O O O O O Hf O O Hf O Hf O O O Hf O O Hf Hf O O Y O O Y Y O Y O O Y O Y O Y O O O O Y Y O O O Y O Y O Y O", "tags": "110011000000110100011000011101011011011011000001000010111000010101010111122221121222212121222121212221222112111121121212212111122212111111112212111111111111111111111111111111", "positions_angstrom": [[0.495, 5.775, 12.54], [3.99, 7.63, 18.887], [2.245, 6.961, 6.208], [9.739, 0.756, 5.422], [1.687, 1.787, 11.369], [6.689, 9.882, 10.558], [4.377, 3.445, 6.99], [8.325, 4.834, 6.77], [2.793, 5.748, 7.137], [3.972, 4.904, 6.358], [1.731, 2.239, 9.06], [9.006, 8.667, 5.75], [3.907, 0.252, 12.002], [5.064, 9.729, 12.612], [6.05, 4.673, 8.998], [8.829, 0.974, 12.564], [5.438, 9.182, 6.826], [8.047, 7.608, 6.547], [8.058, 1.578, 7.193], [2.112, 8.735, 16.938], [3.083, 7.004, 10.908], [2.16, 9.079, 7.959], [0.265, 2.458, 6.998], [9.608, 6.411, 8.781], [4.755, 3.789, 8.55], [7.034, 3.915, 10.078], [3.554, 9.176, 14.836], [1.122, 0.227, 11.298], [3.973, 8.956, 6.151], [8.731, 4.43, 12.168], [6.451, 1.424, 7.07], [8.244, 1.992, 11.439], [1.168, 7.854, 14.661], [10.213, 9.863, 7.629], [10.053, 5.077, 11.471], [0.336, 3.903, 10.649], [1.187, 9.284, 5.552], [5.277, 5.778, 9.909], [1.997, 9.052, 15.353], [9.506, 5.06, 7.883], [9.475, 6.115, 10.343], [5.477, 5.764, 16.555], [5.422, 9.258, 8.469], [1.712, 4.614, 7.609], [3.032, 2.526, 6.876], [6.487, 8.022, 6.42], [5.645, 2.652, 6.358], [3.62, 5.883, 9.95], [9.346, 2.083, 6.332], [3.34, 6.514, 8.449], [2.411, 8.58, 6.423], [6.914, 4.845, 7.617], [6.782, 7.897, 12.633], [8.411, 7.38, 8.156], [0.756, 9.765, 10.015], [10.232, 0.258, 12.129], [1.742, 3.141, 10.422], [0.404, 7.352, 8.552], [8.251, 6.157, 5.833], [1.647, 2.975, 7.631], [6.047, 0.08, 6.267], [6.648, 9.383, 12.104], [5.942, 1.275, 8.603], [7.541, 3.471, 11.553], [10.173, 9.781, 6.008], [5.587, 10.473, 9.52], [8.738, 3.546, 5.849], [4.311, 0.427, 10.432], [0.667, 8.96, 8.573], [2.904, 4.347, 10.447], [2.412, 9.971, 12.04], [3.913, 1.54, 12.959], [1.094, 5.181, 17.526], [1.342, 4.953, 23.56], [8.34, 4.947, 23.566], [-0.409, 0.811, 23.268], [-0.404, 7.536, 24.661], [6.416, 8.711, 20.979], [6.39, 9.581, 19.059], [6.594, 6.062, 23.281], [4.761, 0.842, 19.384], [6.594, 0.813, 23.275], [4.845, 6.393, 25.092], [-0.425, 3.533, 23.077], [3.092, 2.283, 24.661], [4.876, 2.199, 20.862], [1.341, 1.143, 25.078], [2.915, 4.795, 19.477], [4.839, 3.581, 25.045], [-0.501, 1.901, 18.971], [1.351, 8.836, 25.024], [3.11, 8.785, 23.072], [-0.413, 2.285, 24.66], [9.188, 6.94, 18.017], [3.1, 7.538, 24.66], [6.803, 4.426, 19.36], [8.346, 8.834, 25.038], [6.986, 7.094, 20.051], [1.346, 6.396, 25.084], [1.334, 3.583, 25.027], [4.846, 10.198, 23.556], [8.33, 5.775, 19.569], [8.342, 1.138, 25.086], [3.095, 0.813, 23.266], [4.85, 8.835, 25.036], [6.619, 3.331, 21.015], [3.243, 8.643, 20.808], [4.845, 4.947, 23.568], [1.638, 7.541, 20.312], [3.089, 3.341, 20.919], [8.044, 1.954, 20.977], [1.075, 5.749, 19.666], [4.837, 1.138, 25.083], [4.471, 10.899, 17.118], [1.297, 4.716, 21.389], [6.59, 2.284, 24.668], [4.866, 10.102, 21.241], [8.341, 10.197, 23.558], [1.506, 2.113, 20.997], [8.349, 6.391, 25.09], [3.1, 3.534, 23.079], [-0.314, 9.688, 19.307], [3.098, 6.06, 23.276], [6.518, 0.707, 16.727], [8.737, 7.957, 15.587], [-0.58, 4.452, 19.241], [4.851, 4.637, 21.442], [8.333, 3.581, 25.043], [6.588, 3.531, 23.082], [1.344, 10.202, 23.552], [6.439, 1.598, 18.514], [-0.408, 6.059, 23.275], [-0.191, 8.618, 20.945], [0.884, 2.299, 16.744], [9.946, 3.439, 17.438], [3.186, 2.168, 18.949], [6.069, 9.106, 16.239], [3.237, 9.964, 19.199], [7.778, 8.23, 17.198], [8.35, 9.565, 21.292], [-0.41, 8.784, 23.075], [6.598, 7.538, 24.667], [4.102, 8.76, 17.338], [6.6, 8.782, 23.077], [8.479, 2.274, 16.57], [5.028, 5.886, 19.624], [6.644, 6.492, 17.416], [8.368, 10.255, 17.117], [7.725, 3.449, 14.842], [1.367, 0.696, 19.384], [1.423, 10.548, 15.118], [-0.198, 6.549, 16.104], [3.409, 3.222, 15.285], [-0.659, 6.724, 20.567], [-0.51, 3.056, 20.988], [6.464, 3.508, 12.756], [9.944, 11.264, 15.805], [7.726, 10.329, 12.869], [2.102, 7.128, 12.737], [4.783, 7.496, 21.306], [1.435, 9.858, 21.392], [9.082, 1.732, 13.981], [8.265, 4.674, 21.443], [4.524, 4.1, 13.695], [5.254, 7.788, 14.201], [3.872, 6.163, 13.496], [9.302, 4.656, 15.882], [4.718, 4.746, 17.513], [3.67, 1.12, 15.052], [4.465, 6.995, 16.179], [2.806, 3.741, 17.358], [6.019, 5.089, 15.158], [8.351, 10.975, 19.398], [6.017, 1.853, 15.23]]}, "run_times": ["melt and quench of 2 cells with the learned potential PET-MAD, 64 runs (174 atoms): 2,222 to 5,512 s each on 4 vCPUs (AMD EPYC, Intel Xeon).", "r²SCAN relaxation, 128 runs (174 atoms): 111 to 937 s each on 16 vCPUs (AMD EPYC, Intel Xeon).", "HSE06 single point, 4 runs (174 atoms): 446 to 554 s each on 16 vCPUs (AMD EPYC)."]}